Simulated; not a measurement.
{"formula": "La8InGa2", "space_group": "C2/m", "property": "relaxed structure and formation energy", "method": {"name": "r²SCAN", "program": "dft", "known_error": "On alloys and other crystals with few anions or none in our tests, it missed measured formation enthalpies by 0.05 eV per atom and volumes by 1.5% on average. Its competing phases and elements may have used any of our builds. Put on one zero, their energies agreed within 0.13 meV per atom in nine of ten, but about one magnetic run in fifty ended in another state."}, "notes": ["A learned potential took the relaxation's first steps, and DFT finished it. No distortion of lower symmetry was looked for, except any that an order of spins or orbitals brings, so the crystal may be unstable against one.", "The hull is built from a list of measured and predicted phases of these elements, in the same method. Most of those were relaxed by a learned potential and then loosely by DFT, which in a few left the potential's cell as it was.", "The states at the Fermi level are averaged over about 0.1 eV.", "A label such as La1 counts that element's sites, in the structure's order.", "The formation energy is relative to double hcp La, tetragonal In and α-Ga.", "Our list of phases has no other structure of this formula, so none was compared."], "values": {"formation_energy_eV_per_atom": -0.342, "energy_above_hull_meV_per_atom": 74, "cohesive_energy_eV_per_atom": 3.94, "band_gap_eV": 0.0, "states_at_fermi_level_per_eV_per_atom": 0.84, "unenhanced_sommerfeld_coefficient_mJ_per_K2_per_mol_of_atoms": 1.98, "density_g_per_cm3": 6.34, "volume_Å3_per_atom": 32.53, "magnetic_order": "none", "dimensions_of_bonding": 3, "is_polar": false, "nearest_neighbours_Å": {"La–Ga": 3.11, "La–La": 3.23, "La–In": 3.42}, "neighbours": {"La1": "2 Ga at 3.11 Å (141° apart), 1 In at 3.45 Å and 6 La (2 at 3.58, 2 at 3.70 and 2 at 3.98 Å)", "La2": "8 La at 3.23 to 3.90 Å, 2 Ga at 3.26 Å and 1 In at 3.42 Å", "La3": "2 Ga at 3.15 and 3.25 Å, 8 La at 3.24 to 3.98 Å and 2 In at 3.53 and 3.94 Å", "In": "12 La at 3.42 to 3.94 Å [distorted cuboctahedron]", "Ga": "8 La at 3.11 to 3.26 Å"}, "lowest_mixture_of_other_formulas": [{"formula": "La3Ga", "space_group": "P2_1/c", "share_of_atoms": 0.455, "formation_energy_eV_per_atom": -0.38, "structure_is_from": "our own calculations"}, {"formula": "La3In", "space_group": "P6_3/mmc", "share_of_atoms": 0.364, "formation_energy_eV_per_atom": -0.392, "structure_is_by_analogy": true}, {"formula": "La5Ga3", "space_group": "P4/ncc", "share_of_atoms": 0.182, "formation_energy_eV_per_atom": -0.557, "structure_is_from": "the Materials Project"}], "energy_above_that_mixture_meV_per_atom": 74}, "structure": {"cell": {"a": 8.979, "b": 14.671, "c": 5.855, "beta": 111.88}, "sites": [["La", "4g", 0, 0.2354, 0], ["La", "4i", 0.4103, 0, 0.2038], ["La", "8j", 0.1918, 0.1147, 0.565], ["In", "2a", 0, 0, 0], ["Ga", "4h", 0, 0.3068, 0.5]], "relaxed_in": "r²SCAN", "before_relaxation": {"source": "a calculated one from the Alexandria database", "space_group": "C2/m", "cell": {"a": 8.983, "b": 14.633, "c": 5.862, "beta": 111.69}, "sites": [["La", "4g", 0, 0.2351, 0], ["La", "4i", 0.408, 0, 0.2016], ["La", "8j", 0.1926, 0.1154, 0.5663], ["In", "2a", 0, 0, 0], ["Ga", "4h", 0, 0.3072, 0.5]]}}, "notes_on_the_results": {"notes": ["The La₃In in the mixture lies 6 meV per atom below a measured form, which is in space group Pm-3m (COD 1538828).", "No lower state came from starting with parallel or opposed spins. The first, coarse run had moments, which died in the relaxation."]}, "run_times": {"relaxation_and_ground_state": ["The learned potential PET-MAD, first guess at the structure, which DFT may not use (11 atoms): 17 s on 4 vCPUs (AMD EPYC).", "r²SCAN single point, 4 runs (11 atoms): from 15 s (96 k-points, light settings) to 82 s (24 k-points, spin-polarised) on 4 vCPUs (Intel Xeon), summing to 2.4 min.", "r²SCAN single point, 16 runs: from 18 s to 3.0 min (both of those: 11 atoms, 96 k-points, spin-polarised, light settings) on 16 vCPUs (Intel Xeon), summing to 12 min.", "r²SCAN relaxation, 2 runs (11 atoms, 120 k-points, spin-polarised, 8 steps): 1.9 to 2.5 min each on 16 vCPUs (Intel Xeon).", "r²SCAN single point with band energies (11 atoms, 147 k-points, bands at 188 k-points): 58 s on 16 vCPUs (Intel Xeon).", "Together these used 4.9 vCPU-hours."]}}